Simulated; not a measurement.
{"formula": "Pb2O3", "space_group": "Pmn2_1", "property": "electric field gradients and quadrupole couplings", "method": {"name": "r²SCAN", "program": "dft", "known_error": "In our tests on 74 crystals, 83 quadrupole couplings of various elements lay typically 10% from the measured ones, and within 25% four times in five, though small ones can be far off."}, "notes": ["The gradients are for atoms at rest. Vzz is the tensor's principal value of largest size. A coupling is the size of eQVzz/h, for the isotope's tabulated quadrupole moment Q (Stone, IAEA, INDC(NDS)-0833, 2021). A site's number counts its element's sites in the structure's order.", "Spin–orbit coupling is left out, which can move the gradients at and beside Pb. In our tests it moved some heavy elements' by next to nothing, and Bi's in Bi₂Se₃ by over half.", "We haven't compared a gradient at Pb1 and Pb2 with measurement, so the known error doesn't cover it."], "caution": "The crystal's structure or ground state is in some doubt; see the notes after the results.", "structure": {"cell": {"a": 3.529, "b": 7.31, "c": 5.673}, "sites": [["Pb", "2a", 0, 0.0997, 0], ["Pb", "2a", 0, 0.386, 0.4788], ["O", "2a", 0, 0.4066, 0.0392], ["O", "2a", 0, 0.8537, 0.2573], ["O", "2a", 0, 0.8619, 0.7504]], "relaxed_in": "r²SCAN", "starting_structure": "a calculated one from the Alexandria database"}, "values": {"sites": {"Pb1": {"Vzz_1e21_V_per_m2": 5.8, "asymmetry": 0.46}, "Pb2": {"Vzz_1e21_V_per_m2": 13.6, "asymmetry": 0.29}, "O1": {"Vzz_1e21_V_per_m2": 5.56, "asymmetry": 0.18, "Vzz_axis": "along b (towards a neighbouring Pb)", "isotope": "17O", "quadrupole_coupling_size_MHz": 3.44, "highest_NQR_line_MHz": 1.03}, "O2": {"Vzz_1e21_V_per_m2": -5.39, "asymmetry": 0.49, "Vzz_axis": "at 69° to its shortest bond (to Pb)", "isotope": "17O", "quadrupole_coupling_size_MHz": 3.34, "highest_NQR_line_MHz": 0.96}, "O3": {"Vzz_1e21_V_per_m2": -4.95, "asymmetry": 0.04, "Vzz_axis": "at 62° to its shortest bond (to Pb)", "isotope": "17O", "quadrupole_coupling_size_MHz": 3.06, "highest_NQR_line_MHz": 0.919}}}, "ground_state": {"method": "r²SCAN", "program": "dft", "energy_above_hull_meV_per_atom": 93, "magnetic_order": "none"}, "notes_on_the_results": {"notes": ["By Löwdin's projections, O1's p orbital along the axis of Vzz holds 1.55 electrons, and the two across it 1.70 each on average; O2's p orbital along the axis of Vzz holds 1.74 electrons, and the two across it 1.59 each on average; O3's p orbital along the axis of Vzz holds 1.73 electrons, and the two across it 1.59 each on average. These counts move charge from anions to cations, so they compare only between sites with like neighbours, and to about 0.03 electron. In our tests an imbalance of under 0.2 electron followed the gradient poorly.", "The remaining notes are on the crystal's structure and ground state.", "Another structure of this formula, one from the Materials Project in space group P2_1/c, lies 85 meV per atom below the crystal.", "In r²SCAN, a gap as narrow as this crystal's is often half the real one, or less."]}, "run_times": {"this_property": ["r²SCAN single point with electric field gradients (10 atoms, 280 k-points): 19 s on 4 vCPUs (AMD EPYC).", "r²SCAN single point (10 atoms, 280 k-points): 24 s on 4 vCPUs (AMD EPYC).", "Together these used 2.9 vCPU-minutes."]}}